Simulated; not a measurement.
{"formula": "CuAu2", "space_group": "I4/mmm", "property": "orbital make-up of the electronic states", "method": {"name": "r²SCAN, with Löwdin's projections of the states", "program": "our DFT code", "known_error": "In our tests on 61 crystals, our DFT code and VASP agreed within 0.05 eV on a centre and 1 point on a share nine times in ten, but another choice of orbitals often changes a share by 10 to 60% of itself, and typically moves a centre by 0.1 eV, or by 0.3 for an early metal's d and 0.7 for a metal's p."}, "notes": ["Our DFT code projects the states on free atoms' orbitals, made orthogonal by Löwdin's method, and our own script averages over energy, so counts and shares are approximate.", "A shell's centre is the mean energy of the middle 80% of its filled states, over all its element's atoms, and its marks are the means around their 10% and 90% points. Its count includes its share of the bonds, so a formally empty shell has one too.", "Energies are from the Fermi level, and states are counted down to −12 eV. A shell may have gaps between its marks, so its centre is a mean and needn't be a level. Weight in a distant band can pull a mark far out, and the centre too.", "Densities of states are of both spins, and are converged to about 5%, except beside narrow peaks and in dips. Those at the Fermi level are averaged over about 0.1 eV, so beside a steep edge they take in its tail.", "These states are calculated without spin–orbit coupling, which would split Au 5d."], "caution": "Some of these results are doubtful; see the notes after them.", "values": {"filled_shells": {"Cu 3d": {"electrons_per_atom": 9.8, "centre_eV": -2.48, "lower_mark_eV": -4.5, "upper_mark_eV": -1.7}, "Au 5d": {"electrons_per_atom": 9.8, "centre_eV": -4.6, "lower_mark_eV": -6.5, "upper_mark_eV": -2.3}}, "states_at_the_fermi_level_per_eV_per_atom": 0.28, "mean_states_per_eV_per_atom_in_ranges_from_the_fermi_level": {"−1.5 to 0 eV": 0.3, "−0.3 to 0 eV": 0.28, "0 to 0.3 eV": 0.28, "0 to 1.5 eV": 0.26}, "shares_at_the_fermi_level_percent": {"Au 5d": 21, "Cu 3d": 13, "the rest": 66}, "states_at_the_fermi_level_per_eV_per_atom_of_its_element": {"Cu 3d": 0.1, "Au 5d": 0.088}}, "structure": {"cell": {"a": 2.853, "c": 11.478}, "sites": [["Cu", "2a", 0, 0, 0], ["Au", "4e", 0, 0, 0.3457]], "relaxed_in": "r²SCAN", "starting_structure": "a calculated one from the Alexandria database"}, "ground_state": {"method": "r²SCAN", "program": "our DFT code", "energy_above_hull_meV_per_atom": 0, "magnetic_order": "none"}, "notes_on_the_results": {"notes": ["Within 1.5 eV of the Fermi level the density of states, per eV and atom and averaged over about 0.1 eV, is highest (0.50) at the lower end of that range. Within 1.5 eV of the Fermi level it is lowest (0.24) at the upper end of that range.", "The rest of the states lies in shells that aren't named, such as most elements' outer s, or in no orbital, as between the atoms. At the Fermi level it is so large that the named shells are a poor description. Most metals' empty p shells aren't projected on, so their neighbours' counts and shares take in part of that weight.", "The remaining notes are on the crystal's structure and ground state.", "The crystal's relaxation began in space group Immm with 3 atoms in the primitive cell, and ended within 0.03 Å of the higher symmetry of space group I4/mmm."]}, "run_times": {"this_property": ["Our DFT code, r²SCAN single point with density of states (3 atoms, 13×13×13 k-mesh, 24×24×24 k-mesh for the density of states): 48 s on 4 vCPUs (Intel Xeon)."]}}